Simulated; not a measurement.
{"formula": "ErMg2", "space_group": "P6_3/mmc", "property": "plasma frequency and Fermi velocity", "method": {"name": "r²SCAN", "program": "Our DFT code and BoltzTraP2 26.3.1", "known_error": "In our tests on 28 metals, its plasma frequencies missed the measured ones by 13% in the median and were mostly too high, most of all in the magnets Fe and FeSn, at 1.7 and 2.6 times the measured."}, "notes": ["BoltzTraP2 interpolated the bands from 960 irreducible k-points. The sums over the Fermi surface are at 300 K, without spin–orbit coupling. The plasma frequency is Drude's, unscreened. All electrons are taken to have one mean free path λ, which isn't calculated. Correlations that make electrons heavier are left out.", "The remaining notes are on the crystal's structure and ground state.", "Er is calculated as trivalent, with its 4f electrons held in the core, so their moment and levels are left out. Its PAW file is pslibrary's, regenerated with an added f projector that was set by agreement with VASP."], "values": {"plasma_frequency_eV": 3.43, "rms_fermi_velocity_1e5_m_per_s": 3.68, "resistivity_times_mean_free_path_1e-16_ohm_m2": 16.0, "lowest_plasma_frequency_eV": 3.27, "highest_plasma_frequency_eV": 3.51, "resistivity_times_mean_free_path_along_best_axis_1e-16_ohm_m2": 15.3, "resistivity_times_mean_free_path_along_worst_axis_1e-16_ohm_m2": 17.5}, "structure": {"cell": {"a": 5.997, "c": 9.763}, "sites": [["Er", "4f", "1/3", "2/3", 0.0638], ["Mg", "2a", 0, 0, 0], ["Mg", "6h", 0.829, 0.658, 0.25]], "relaxed_in": "r²SCAN", "starting_structure": "a measured one from the Crystallography Open Database"}, "ground_state": {"method": "r²SCAN", "program": "our DFT code", "energy_above_hull_meV_per_atom": 0, "magnetic_order_without_4f_moments": "none"}, "notes_on_the_results": {"notes": ["The plasma frequency is 3.51 eV in the ab plane and 3.27 along c, with a root mean square of 3.43. On their own k-mesh, these sums have 0.85 states per eV and atom at the Fermi level.", "The resistivity times λ is 15.3 × 10⁻¹⁶ Ω m² in the ab plane and 17.5 along c, with a harmonic mean of 16.0."]}, "run_times": {"this_property": ["Our DFT code, r²SCAN single point with band energies (12 atoms, 196 k-points, bands at 30 k-points): 15 s on 4 vCPUs (AMD EPYC).", "Our DFT code, r²SCAN single point with band energies, 8 runs (12 atoms, 196 k-points): from 8 s (bands at 64 k-points) to 34 s (bands at 960 k-points) on 16 vCPUs (AMD EPYC), summing to 2.3 min.", "BoltzTraP2, band interpolation and Boltzmann transport, 5 runs (12 atoms, 11 bands): from 5 s (30 irreducible k-points) to 19 s (960 irreducible k-points) on 4 vCPUs (Intel Xeon), summing to 41 s.", "Together these used 40 vCPU-minutes."]}}